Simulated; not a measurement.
{"formula": "La2Y6Sc", "space_group": "P-6m2", "property": "plasma frequency and Fermi velocity", "method": {"name": "r²SCAN", "program": "The DFT code and BoltzTraP2 26.3.1", "known_error": "In our tests on 28 metals, its plasma frequencies missed the measured ones by 13% in the median and were mostly too high, most of all in the magnets Fe and FeSn, at 1.7 and 2.6 times the measured."}, "notes": ["BoltzTraP2 interpolated the bands from 381 irreducible k-points. The sums over the Fermi surface are at 300 K, without spin–orbit coupling. The plasma frequency is Drude's, unscreened. All electrons are taken to have one mean free path λ, which isn't calculated. Correlations that make electrons heavier are left out.", "These are the figures of the magnetic order that is given, and can change much with that order.", "The remaining notes are on the crystal's structure and ground state.", "r²SCAN can give a metal moments that are too large, or that the real one lacks, and can choose the wrong order."], "caution": "The crystal's structure or ground state is in some doubt; see the notes after the results.", "structure": {"cell": {"a": 3.626, "c": 26.763}, "sites": [["La", "2g", 0, 0, 0.3264], ["Y", "2g", 0, 0, 0.1011], ["Y", "2h", "1/3", "2/3", 0.2087], ["Y", "2h", "1/3", "2/3", 0.4366], ["Sc", "1c", "1/3", "2/3", 0]], "relaxed_in": "r²SCAN", "starting_structure": "a calculated one from the Alexandria database"}, "values": {"plasma_frequency_eV": 2.05, "rms_fermi_velocity_1e5_m_per_s": 2.59, "resistivity_times_mean_free_path_1e-16_ohm_m2": 32.6, "lowest_plasma_frequency_eV": 0.75, "highest_plasma_frequency_eV": 2.45, "resistivity_times_mean_free_path_along_best_axis_1e-16_ohm_m2": 23.2, "resistivity_times_mean_free_path_along_worst_axis_1e-16_ohm_m2": 173, "spin_polarisation_of_current_percent": 1}, "ground_state": {"method": "r²SCAN", "program": "dft", "energy_above_hull_meV_per_atom": 86, "magnetic_order": "ferrimagnetic", "kind_of_order_is_decided_in_this_method": false}, "repeats": [{"of": "a sum over the Fermi surface", "report": ["It gave no result. The electrons did not reach self-consistency."], "run_times": {"this_calculation": ["BoltzTraP2, band interpolation and Boltzmann transport, 3 runs (9 atoms): from 3 s (21 bands, 42 irreducible k-points) to 5 s (22 bands, 195 irreducible k-points) on 4 vCPUs (AMD EPYC), summing to 12 s."]}}], "notes_on_the_results": {"notes": ["The plasma frequency is 2.45 eV in the ab plane and 0.75 along c, with a root mean square of 2.05.", "The resistivity times λ is 23.2 × 10⁻¹⁶ Ω m² in the ab plane and 173 along c, with a harmonic mean of 32.6.", "The mean plasma frequency is 1.45 eV for the majority spin and 1.44 eV for the minority spin, which add in squares. In these sums the two spins have 0.46 and 0.35 states per eV and atom, with root-mean-square velocities of 2.43 and 2.79 × 10⁵ m/s. With one relaxation time, the current's spin polarisation is 1%, in favour of the majority spin.", "The remaining notes are on the crystal's structure and ground state.", "The magnetic order is undecided, since the lowest states are too close to rank with confidence."]}, "run_times": {"this_property": ["r²SCAN single point with band energies, 7 runs (9 atoms, 392 k-points, spin-polarised): from 39 s (bands at 195 k-points) to 97 s (bands at 74 k-points) on 16 vCPUs, summing to 7.8 min.", "BoltzTraP2, band interpolation and Boltzmann transport, 4 runs (9 atoms, 21 bands): from 4 s (42 irreducible k-points) to 6 s (381 irreducible k-points) on 4 vCPUs (AMD EPYC), summing to 19 s.", "Together these used 2.1 vCPU-hours."]}}